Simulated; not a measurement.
{"formula": "Zr3NiRu2", "space_group": "P4/mmm", "property": "orbital make-up of the electronic states", "method": {"name": "r²SCAN, with Löwdin's projections of the states", "program": "our DFT code", "known_error": "In our tests on 61 crystals, our DFT code and VASP agreed within 0.05 eV on a centre and 1 point on a share nine times in ten, but another choice of orbitals often changes a share by 10 to 60% of itself, and typically moves a centre by 0.1 eV, or by 0.3 for an early metal's d and 0.7 for a metal's p."}, "notes": ["Our DFT code projects the states on free atoms' orbitals, made orthogonal by Löwdin's method, and our own script averages over energy, so counts and shares are approximate.", "A shell's centre is the mean energy of the middle 80% of its filled states, over all its element's atoms, and its marks are the means around their 10% and 90% points. Its count includes its share of the bonds, so a formally empty shell has one too.", "Energies are from the Fermi level, and states are counted down to −12 eV, or −17 for Zr 4d. A shell may have gaps between its marks, so its centre is a mean and needn't be a level. Weight in a distant band can pull a mark far out, and the centre too.", "Densities of states are of both spins, and are converged to about 5%, except beside narrow peaks and in dips. Those at the Fermi level are averaged over about 0.1 eV, so beside a steep edge they take in its tail.", "The rest of the states lies in shells that aren't named, such as most elements' outer s, or in no orbital, as between the atoms. Most metals' empty p shells aren't projected on, so their neighbours' counts and shares take in part of that weight."], "caution": "The crystal's structure or ground state is in some doubt; see the notes after the results.", "structure": {"cell": {"a": 3.247, "c": 9.69}, "sites": [["Zr", "1a", 0, 0, 0], ["Zr", "2g", 0, 0, 0.3371], ["Ni", "1d", 0.5, 0.5, 0.5], ["Ru", "2h", 0.5, 0.5, 0.1689]], "relaxed_in": "r²SCAN", "starting_structure": "a calculated one from the Alexandria database"}, "values": {"filled_shells": {"Zr 4d": {"electrons_per_atom": 3.0, "centre_eV": -2.77, "lower_mark_eV": -4.4, "upper_mark_eV": -0.7}, "Ni 3d": {"electrons_per_atom": 8.7, "centre_eV": -2.55, "lower_mark_eV": -3.6, "upper_mark_eV": -1.4}, "Ru 4d": {"electrons_per_atom": 7.4, "centre_eV": -2.81, "lower_mark_eV": -4.2, "upper_mark_eV": -1.5}}, "states_at_the_fermi_level_per_eV_per_atom": 0.38, "mean_states_per_eV_per_atom_in_ranges_from_the_fermi_level": {"−1.5 to 0 eV": 0.51, "−0.3 to 0 eV": 0.43, "0 to 0.3 eV": 0.57, "0 to 1.5 eV": 1.0}, "shares_at_the_fermi_level_percent": {"Zr 4d": 49, "Ru 4d": 17, "Ni 3d": 16, "the rest": 17}, "states_at_the_fermi_level_per_eV_per_atom_of_its_element": {"Zr 4d": 0.38, "Ni 3d": 0.37, "Ru 4d": 0.2}}, "ground_state": {"method": "r²SCAN", "program": "our DFT code", "energy_above_hull_meV_per_atom": 57, "magnetic_order": "antiferromagnetic"}, "notes_on_the_results": {"notes": ["Within 1.5 eV of the Fermi level the density of states, per eV and atom and averaged over about 0.1 eV, is highest (1.42) at +1.30 eV. Within 1.5 eV of the Fermi level it is lowest (0.32) at −0.90 eV.", "The remaining notes are on the crystal's structure and ground state.", "Only some starts reach its moments, and DFT often gives such a metal moments that the real one lacks, so this one's may not be real."]}, "run_times": {"this_property": ["Our DFT code, r²SCAN single point with density of states, 2 runs (12 atoms, 8×8×8 k-mesh, 15×15×15 k-mesh for the density of states, spin-polarised): 64 to 90 s each on 16 vCPUs (AMD EPYC)."]}}